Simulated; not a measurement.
{"formula": "Sr3Pt2Al2", "space_group": "Pbcm", "property": "Bader charges", "method": {"name": "r²SCAN, with Bader's analysis of the density", "program": "our DFT code", "known_error": "In our tests on over 100 crystals, our DFT code's and VASP's mean charges of an element differed by 0.01 e in the median, and by about 0.3 e at most, in perchlorates, where our DFT code's match a calculation with all the electrons."}, "notes": ["Sites are numbered by element in the order of the structure's list, and are given only where an element's atoms differ by 0.05 e or more.", "A Bader charge is not an oxidation state: in a salt it's usually smaller, and in an alloy it also counts how the atoms share the space.", "Our own script averages the atoms' charges, and gives any maximum of the density on a bond between two like atoms of a non-metal or metalloid to those atoms.", "Electrons between the atoms, as in an electride, count as an atom's unless the density has a maximum there.", "The values leave out spin–orbit coupling."], "values": {"mean_charges_e": {"Sr": 1.29, "Pt": -2.52, "Al": 0.58}, "charges_of_unlike_sites_e": {"Al1": 1.05, "Al2": 0.1}, "mean_basin_volumes_Å3": {"Sr": 20.8, "Pt": 37.6, "Al": 21.9}}, "structure": {"cell": {"a": 6.235, "b": 8.263, "c": 14.082}, "sites": [["Sr", "4d", 0.1391, 0.229, 0.25], ["Sr", "8e", 0.3596, 0.6071, 0.5973], ["Pt", "8e", 0.131, 0.5261, 0.092], ["Al", "4c", 0.0945, 0.25, 0], ["Al", "4d", 0.3235, 0.5795, 0.25]], "relaxed_in": "r²SCAN", "starting_structure": "a calculated one from the Alexandria database"}, "ground_state": {"method": "r²SCAN", "program": "our DFT code", "energy_above_hull_meV_per_atom": 44, "magnetic_order": "none"}, "run_times": {"this_property": ["Our DFT code, r²SCAN single point with Bader charges (28 atoms, 120 k-points): 45 s on 16 vCPUs (Intel Xeon)."]}}